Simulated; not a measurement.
{"formula": "Ba2SiSe4", "space_group": "P2_1/c", "property": "refractive index and optical absorption", "method": {"name": "r²SCAN+rVV10 by independent particles, moved to HSE06's gap, without excitons, local fields, phonons or spin–orbit coupling", "program": "dft", "known_error": "In our tests on 54 crystals with direct gaps over 1.2 eV, it missed the refractive index measured below the gap by 3% on average, while Abbe numbers were about a quarter too high, and absorption near the edge was often only half the measured."}, "notes": ["The onsets share the error of HSE06's gap. In our tests on 150 semiconductors to which it gave 1 to 4 eV, HSE06 missed the measured gap by 0.3 eV on average, and was up to about 1 eV too narrow in ionic ones.", "The remaining notes are on the crystal's structure and ground state.", "The gap in r²SCAN+rVV10 is typically 20 to 30% too narrow, by our tests."], "caution": "Some of these results are doubtful; see the notes after them.", "values": {"refractive_index_at_long_wavelengths": 2.33, "electronic_permittivity": 5.44, "refractive_index_at_589_nm": 2.46, "refractive_index_at_589_nm_by_polarisation": {"at 3° from a": 2.45, "along b": 2.45, "nearly perpendicular to the ab plane": 2.48}, "birefringence_at_long_wavelengths": 0.027, "birefringence_at_589_nm": 0.031, "abbe_number": 14, "onset_of_direct_absorption_at_1_per_μm_eV": 3.25, "onset_above_band_gap_eV": 0.11, "onset_of_direct_absorption_at_10_per_μm_eV": 3.72, "direct_absorption_at_589_nm_per_μm": 0, "efficiency_of_an_ideal_solar_cell_0.5_μm_thick_by_direct_absorption_percent": 2.6}, "structure": {"cell": {"a": 8.462, "b": 8.95, "c": 12.228, "beta": 114.26}, "sites": [["Ba", "4e", 0.0381, 0.167, 0.3431], ["Ba", "4e", 0.4074, 0.1176, 0.1576], ["Si", "4e", 0.2999, 0.6888, 0.9936], ["Se", "4e", 0.093, 0.6342, 0.4606], ["Se", "4e", 0.2612, 0.0043, 0.6028], ["Se", "4e", 0.2716, 0.6153, 0.809], ["Se", "4e", 0.4366, 0.1981, 0.9017]], "relaxed_in": "r²SCAN+rVV10", "starting_structure": "a guess, made by putting other elements into another crystal's structure, and relaxing or resizing it with learned potentials"}, "ground_state": {"method": "r²SCAN+rVV10", "program": "dft", "energy_above_hull_meV_per_atom": 25, "magnetic_order": "none"}, "notes_on_the_results": {"notes": ["Every transition is moved up by 0.49 eV, which makes the least direct gap 3.14 eV, as in HSE06. That is also its band gap.", "The transition across r²SCAN+rVV10's least direct gap, at Γ, is weak: its Kane energy 2|p|²/m is 0.98 eV, as a mean over polarisations. The first transition at that point whose mean Kane energy is 1 eV or more lies 0.30 eV higher.", "Some polarisation reaches 1 per μm at 3.18 eV, and at 3.36 eV all of them do, a spread of 0.18 eV. The first polarisation lies along a and the last at 6° from c, 70° apart.", "Up to 10 eV, the mean ε₂, smoothed by 0.1 eV, has a peak of 9.1 at 6.7 eV.", "Sunlight (AM1.5G) offers 1.2 mA/cm² above the band gap of 3.14 eV, of which a film 500 nm thick on a mirror, with no reflection at its front, absorbs 1.0. With only the radiative loss of a perfect absorber with that gap, a film's efficiency would be 2.6%.", "Spin–orbit coupling, which is left out, narrows the band gap by 0.05 eV, and may move the onsets by as much.", "The remaining notes are on the crystal's structure and ground state.", "The crystal lies 25 meV per atom above another structure of this formula, one from the Materials Project in space group P2_1/m."]}, "run_times": {"this_property": ["HSE06 single point with band energies (28 atoms, 12 k-points, bands at 6 k-points): 63 s on 32 vCPUs (Intel Xeon).", "r²SCAN+rVV10 single point with independent-particle optics (28 atoms, 24 k-points, 363 bands, k·p interpolation between the k-points): 71 s on 16 vCPUs (Intel Xeon).", "r²SCAN+rVV10 single point with independent-particle optics (28 atoms, 24 k-points, 1 k-point for the optics, 102 empty bands): 69 s on 16 vCPUs (Intel Xeon).", "Together these used 71 vCPU-minutes."]}}